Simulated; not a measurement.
{"formula": "GeNF", "space_group": "Cmc2_1", "property": "surface energy and band edges", "of": {"face": "(0 1 0)", "termination": "F, with Ge at 1.70 Å beneath it as cut"}, "method": {"name": "r²SCAN+rVV10 on a slab, with HSE06 for the band edges that are marked so", "program": "dft", "known_error": "In our tests on ten faces, ionisation energies were on average 0.4 eV off in HSE06 and 0.8 in r²SCAN, and up to 1.1 and 1.7 too low (MgO), and seven faces' affinities 0.3 and 0.4 eV off on average, and up to 0.9 and 1.2; the surface energy is untested."}, "notes": ["Layers, chains or molecules can stay where the learned potential left them, with forces under the limit, so the outer atoms' moves are unsure.", "The cut breaks no bond between nearest neighbours.", "The slab is bare and stoichiometric. A learned potential (PET-OMat) chose its cut and starting positions, from which r²SCAN+rVV10 relaxed it, with its middle held. A reconstruction may have been missed.", "The remaining notes are on the crystal's structure and ground state.", "The gap in r²SCAN+rVV10 is typically 20 to 30% too narrow, by our tests."], "caution": "The crystal's structure or ground state is in some doubt; see the notes after the results.", "structure": {"cell": {"a": 3.056, "b": 9.644, "c": 5.147}, "sites": [["Ge", "4a", 0, 0.1917, 0], ["N", "4a", 0, 0.2692, 0.3258], ["F", "4a", 0, 0.0159, 0.0668]], "relaxed_in": "r²SCAN+rVV10", "starting_structure": "a calculated one from the Alexandria database", "slab": {"atoms": 30, "thickness_A": 24.1, "surface_cell": {"a": 3.06, "b": 5.15, "gamma": 90.0}}}, "values": {"surface_energy_J_per_m2": 0.23, "cleavage_energy_meV_per_A2": 28.7, "ionisation_energy_eV": 9.01, "electron_affinity_eV": 5.67, "ionisation_energy_hse06_eV": 9.78, "electron_affinity_hse06_eV": 5.3, "gap_at_face_eV": 3.34, "tensile_surface_stress_averaged_over_directions_N_per_m": 0.4, "outer_atoms_move_out_from_slab_middle_A": {"F": 0.01}}, "ground_state": {"method": "r²SCAN+rVV10", "program": "dft", "energy_above_hull_meV_per_atom": 29, "magnetic_order": "none"}, "notes_on_the_results": {"notes": ["The remaining notes are on the crystal's structure and ground state.", "The crystal lies 29 meV per atom above another structure of this formula, one from our own calculations in space group Pca2_1."]}, "run_times": {"this_property": ["The learned potential PET-OMat, first guess at the structure, which DFT may not use (6 atoms): 10 s on 4 vCPUs (AMD EPYC).", "The learned potential PET-OMat, screening and relaxations of candidate slabs (at most 128 atoms, 13 faces): 5.4 min on 16 vCPUs (AMD EPYC).", "r²SCAN+rVV10 relaxation in a fixed cell, 2 runs (24 k-points, cell with vacuum): 10 s (18 atoms, 4 steps) and 13 s (30 atoms, 3 steps) on 16 vCPUs (AMD EPYC).", "r²SCAN+rVV10 single point, 4 runs: from 10 s (18 atoms, 12 k-points, cell with vacuum) to 41 s (18 atoms, 28 k-points, cell with vacuum) on 4 vCPUs, summing to 95 s.", "r²SCAN+rVV10 single point with band energies (30 atoms, 28 k-points, bands at 37 k-points, cell with vacuum): 22 s on 16 vCPUs (AMD EPYC).", "r²SCAN+rVV10 single point with band energies, 2 runs (6 atoms, bands at 1 k-point): 7 s (72 k-points) and 7 s (96 k-points) on 4 vCPUs (AMD EPYC).", "HSE06 single point with band energies (6 atoms, 72 k-points, bands at 2 k-points): 8 s on 16 vCPUs (AMD EPYC).", "HSE06 single point (18 atoms, 12 k-points, cell with vacuum): 34 s on 16 vCPUs (Intel Xeon).", "Together these used 2.0 vCPU-hours."]}}